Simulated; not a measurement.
{"formula": "Sc5AsSe4", "space_group": "Immm", "property": "relaxed structure and formation energy", "method": {"name": "r²SCAN", "program": "dft", "known_error": "On compounds other than oxides and halides in our tests, it missed measured formation enthalpies by 0.06 eV per atom and volumes by 1.6% on average. Its competing phases and elements may have used any of our builds. Put on one zero, their energies agreed within 0.13 meV per atom in nine of ten, but about one magnetic run in fifty ended in another state."}, "notes": ["A learned potential took the relaxation's first steps, and DFT finished it. No distortion of lower symmetry was looked for, except any that an order of spins or orbitals brings, so the crystal may be unstable against one.", "The hull is built from a list of measured and predicted phases of these elements, in the same method. Most of those were relaxed by a learned potential and then loosely by DFT, which in a few left the potential's cell as it was.", "In our tests the cohesive energies of 22 transition metals missed by 0.4 eV per atom on average, and a compound carries its elements' errors in proportion.", "The states at the Fermi level are averaged over about 0.1 eV.", "A label such as Sc1 counts that element's sites, in the structure's order.", "The formation energy is relative to hcp Sc (ferromagnetic in r²SCAN, unlike the real metal; the moments lower that metal by about 40 meV per Sc atom), black As (not its usual form) and trigonal Se.", "Our list of phases has no other structure of this formula, so none was compared."], "structure": {"cell": {"a": 3.865, "b": 5.454, "c": 19.349}, "sites": [["Sc", "2a", 0, 0, 0], ["Sc", "4i", 0, 0, 0.2013], ["Sc", "4i", 0, 0, 0.4045], ["As", "2d", 0.5, 0, 0.5], ["Se", "4j", 0.5, 0, 0.1011], ["Se", "4j", 0.5, 0, 0.3011]], "relaxed_in": "r²SCAN", "before_relaxation": {"source": "a calculated one from the Alexandria database", "space_group": "Immm", "cell": {"a": 3.875, "b": 5.464, "c": 19.431}, "sites": [["Sc", "2a", 0, 0, 0], ["Sc", "4i", 0, 0, 0.2007], ["Sc", "4i", 0, 0, 0.4043], ["As", "2d", 0.5, 0, 0.5], ["Se", "4j", 0.5, 0, 0.1008], ["Se", "4j", 0.5, 0, 0.3009]]}}, "values": {"formation_energy_eV_per_atom": -1.789, "energy_above_hull_meV_per_atom": 20, "cohesive_energy_eV_per_atom": 5.1, "band_gap_eV": 0.0, "states_at_fermi_level_per_eV_per_atom": 0.54, "unenhanced_sommerfeld_coefficient_mJ_per_K2_per_mol_of_atoms": 1.28, "density_g_per_cm3": 5.01, "volume_Å3_per_atom": 20.4, "magnetic_order": "none", "dimensions_of_bonding": 3, "is_polar": false, "nearest_neighbours_Å": {"Sc–As": 2.67, "Sc–Se": 2.73}, "neighbours": {"Sc1": "2 As at 2.73 Å and 4 Se at 2.75 Å [ScAs₂Se₄ octahedron]", "Sc2": "6 Se (4 at 2.73 and 2 at 2.74 Å) [ScSe₆ octahedron]", "Sc3": "2 As at 2.67 Å, 4 Se (2 at 2.73 and 2 at 2.78 Å) and 1 Sc at 3.70 Å [ScAs₂Se₄ octahedron]", "As": "6 Sc (4 at 2.67 and 2 at 2.73 Å)", "Se1": "6 Sc (2 at 2.73, 2 at 2.74 and 2 at 2.75 Å)", "Se2": "6 Sc (4 at 2.73 and 2 at 2.78 Å)"}, "lowest_mixture_of_other_formulas": [{"formula": "ScSe", "space_group": "P6_3/mmc", "share_of_atoms": 0.6, "formation_energy_eV_per_atom": -1.836, "structure_is_by_analogy": true}, {"formula": "Sc2AsSe", "space_group": "P6_3/mmc", "share_of_atoms": 0.4, "formation_energy_eV_per_atom": -1.767, "structure_is_from": "Alexandria"}], "energy_above_that_mixture_meV_per_atom": 20}, "notes_on_the_results": {"notes": ["Through their 2 As and 4 Se, Sc1 and Sc3 each share edges with 12 Sc, and corners with 6 Sc (Sc–As/Se–Sc 175 to 180°). Through its 6 Se, Sc2 shares edges with 12 Sc, and corners with 6 Sc (Sc–Se–Sc 178 to 180°).", "The ScSe in the mixture lies 33 meV per atom below a measured form, which is in space group Fm-3m (COD 1537916).", "The relaxed crystal is itself among the listed phases, one from Alexandria.", "No lower state came from starting with parallel or opposed spins."]}, "run_times": {"relaxation_and_ground_state": ["The learned potential PET-MAD, first guess at the structure, which DFT may not use (10 atoms): 11 s on 4 vCPUs (AMD EPYC).", "r²SCAN single point, 10 runs (10 atoms): from 8 s (160 k-points, light settings) to 21 s (160 k-points, spin-polarised, light settings) on 4 vCPUs, summing to 2.1 min.", "r²SCAN single point, 3 runs (20 atoms, spin-polarised, light settings): from 12 s (80 k-points) to 27 s (120 k-points) on 16 vCPUs, summing to 59 s.", "r²SCAN single point (20 atoms, 120 k-points, spin-polarised, light settings): 3 s on one H100 GPU.", "r²SCAN relaxation (10 atoms, 240 k-points, 5 steps): 54 s on 4 vCPUs (Intel Xeon Platinum 8259CL).", "r²SCAN relaxation (10 atoms, 480 k-points, 4 steps): 12 s on 16 vCPUs (Intel Xeon).", "r²SCAN single point with band energies (10 atoms, 240 k-points, bands at 216 k-points): 70 s on 4 vCPUs (Intel Xeon Platinum 8488C).", "Together these used 36 vCPU-minutes and 3 s of an H100."]}}